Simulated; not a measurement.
{"formula": "AgSe3", "space_group": "I4/mmm", "property": "orbital make-up of the electronic states", "method": {"name": "r²SCAN, with Löwdin's projections of the states", "program": "our DFT code", "known_error": "In our tests on 61 crystals, our DFT code and VASP agreed within 0.05 eV on a centre and 1 point on a share nine times in ten, but another choice of orbitals often changes a share by 10 to 60% of itself, and typically moves a centre by 0.1 eV, or by 0.3 for an early metal's d and 0.7 for a metal's p."}, "notes": ["Our DFT code projects the states on free atoms' orbitals, made orthogonal by Löwdin's method, and our own script averages over energy, so counts and shares are approximate.", "A shell's centre is the mean energy of the middle 80% of its filled states, over all its element's atoms, and its marks are the means around their 10% and 90% points. Its count includes its share of the bonds, so a formally empty shell has one too.", "Energies are from the Fermi level, and states are counted down to −12 eV, or −17 for Se 4p. A shell may have gaps between its marks, so its centre is a mean and needn't be a level. Weight in a distant band can pull a mark far out, and the centre too.", "Densities of states are of both spins, and are converged to about 5%, except beside narrow peaks and in dips. Those at the Fermi level are averaged over about 0.1 eV, so beside a steep edge they take in its tail.", "The rest of the states lies in shells that aren't named, such as most elements' outer s, or in no orbital, as between the atoms. Most metals' empty p shells aren't projected on, so their neighbours' counts and shares take in part of that weight.", "These states are calculated without spin–orbit coupling, which would split Se 4p."], "caution": "The crystal's structure or ground state is in some doubt; see the notes after the results.", "values": {"filled_shells": {"Ag 4d": {"electrons_per_atom": 9.8, "centre_eV": -4.11, "lower_mark_eV": -5.3, "upper_mark_eV": -2.7}, "Se 4p": {"electrons_per_atom": 4.2, "centre_eV": -3.69, "lower_mark_eV": -6.9, "upper_mark_eV": -1.0}}, "states_at_the_fermi_level_per_eV_per_atom": 0.23, "mean_states_per_eV_per_atom_in_ranges_from_the_fermi_level": {"−1.5 to 0 eV": 0.47, "−0.3 to 0 eV": 0.28, "0 to 0.3 eV": 0.31, "0 to 1.5 eV": 0.4}, "shares_at_the_fermi_level_percent": {"Se 4p": 86, "Ag 4d": 7, "the rest": 6}, "states_at_the_fermi_level_per_eV_per_atom_of_its_element": {"Ag 4d": 0.068, "Se 4p": 0.26}}, "structure": {"cell": {"a": 3.958, "c": 11.001}, "sites": [["Ag", "2a", 0, 0, 0], ["Se", "2b", 0, 0, 0.5], ["Se", "4e", 0, 0, 0.2559]], "relaxed_in": "r²SCAN", "starting_structure": "a calculated one from the Alexandria database"}, "ground_state": {"method": "r²SCAN", "program": "our DFT code", "energy_above_hull_meV_per_atom": 118, "magnetic_order": "none"}, "notes_on_the_results": {"notes": ["Within 1.5 eV of the Fermi level the density of states, per eV and atom and averaged over about 0.1 eV, is highest (0.65) at the upper end of that range. Within 1.5 eV of the Fermi level it is lowest (0.23) at −0.05 eV.", "The remaining notes are on the crystal's structure and ground state.", "Another structure of this formula, one built by analogy in space group Im-3m, lies 8 meV per atom below the crystal."]}, "run_times": {"this_property": ["Our DFT code, r²SCAN single point with density of states (4 atoms, 10×10×10 k-mesh, 18×18×18 k-mesh for the density of states): 41 s on 4 vCPUs (Intel Xeon)."]}}